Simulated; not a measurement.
{"formula": "Tl2AgMnCl6", "space_group": "I4/m", "property": "magnetic ground state among collinear orders", "method": {"name": "r²SCAN+U+rVV10 (U = 1.7 eV on Mn)", "program": "dft", "known_error": "On oxides and halides with a U in our tests, it told rightly whether a magnet has a net moment or is an antiferromagnet in 158 of 184, missed measured ordered moments by 0.3 μB on average, and gave an order to 10 of 11 that really have none. Its competing phases and elements may have used any of our builds. Put on one zero, their energies agreed within 0.13 meV per atom in nine of ten, but about one magnetic run in fifty ended in another state."}, "notes": ["The moments are spins alone, and a site's is that within a sphere whose radius is about 0.4 of its atom's shortest bond.", "A label such as Cl2 counts that element's sites, in the structure's order.", "The values with spin–orbit coupling rest on a further run, with no atom moved and the spins started along c. All the others leave it out.", "The polarisation is averaged over about 0.1 eV."], "caution": "Some of these results are doubtful; see the notes after them.", "values": {"magnetic_order": "ferromagnetic", "kind_of_order_is_decided_in_this_method": true, "net_moment_μB_per_formula_unit": 4.0, "magnetisation_T": 0.19, "site_moments_μB": {"Ag": -0.22, "Mn": 4.14, "Cl2": -0.04, "Cl1": -0.04}, "spin_polarisation_at_fermi_level_percent": 100, "whole_band_gap_of_the_insulating_spin_eV": 3.94, "with_spin_orbit": {"sizes_of_spin_moments_μB": {"Ag": 0.22, "Mn": 4.13}, "net_spin_moment_μB_per_formula_unit": 4.0}, "without_it_on_the_same_k_points": {"sizes_of_spin_moments_μB": {"Ag": 0.22, "Mn": 4.13}, "net_spin_moment_μB_per_formula_unit": 4.0}, "list_of_orders": [{"order": "parallel spins", "energy_meV_per_magnetic_atom": 0}, {"order": "spins opposed in none of the Mn–Mn pairs at 6.99 Å and half at 7.08 Å", "energy_meV_per_magnetic_atom": 37}, {"order": "spins opposed in none of the Mn–Mn pairs at 6.99 Å and all at 7.08 Å", "energy_meV_per_magnetic_atom": 88}, {"order": "spins opposed in half of the Mn–Mn pairs at 6.99 Å and half at 7.08 Å", "energy_meV_per_magnetic_atom": 112}, {"order": "spins opposed in all of the Mn–Mn pairs at 6.99 Å and half at 7.08 Å", "energy_meV_per_magnetic_atom": 116}]}, "structure": {"cell": {"a": 6.991, "c": 10.145}, "sites": [["Tl", "4d", 0, 0.5, 0.25], ["Ag", "2a", 0, 0, 0], ["Mn", "2b", 0, 0, 0.5], ["Cl", "4e", 0, 0, 0.2614], ["Cl", "8h", 0.2196, 0.2931, 0]], "relaxed_in": "r²SCAN+U+rVV10 (U = 1.7 eV on Mn)", "starting_structure": "a calculated one from the Alexandria database"}, "ground_state": {"method": "r²SCAN+U+rVV10", "program": "dft", "energy_above_hull_meV_per_atom": 11}, "notes_on_the_results": {"notes": ["By their coarse meshes of k-points, the list's energies can be several meV off.", "The crystal's relaxation began in space group P-1 with 10 atoms in the primitive cell, and ended within 0.03 Å of the higher symmetry of space group I4/m.", "The pairs that Cl bridges at over 140° are Ag–Cl–Mn at 4.94 Å (163°) and 5.07 Å (180°), all opposed.", "This is the lowest state found from eight collinear starts. The list's distances and energies, per Mn, are from rougher runs with fewer k-points, on the structure relaxed from parallel spins. With the two compared states relaxed and with the full k-points, the best other state of short period (spins opposed in none of the pairs at 6.99 Å and all at 7.08 Å) lies 67 meV per Mn higher. An order that turns over less often, as with two layers up and two down, or unevenly, as with one spin in four, lies closer to parallel spins, at +38 meV per Mn with the full k-points, but isn't counted as the best other state.", "The best other state has relaxed into a structure that differs from the ground state's by a strain of up to 2.7% and shifts of up to 0.10 Å. A start with parallel spins that is relaxed from there reaches no clearly lower form.", "The electrons with a U may settle in several states, and this is the lowest that a search found in this cell.", "It is a half-metal, with its gap in the minority spin.", "The crystal comes out as a metal with its U, which suits insulators: a U favours moments, and an order of charges or orbitals that would open a gap can be missed."]}}